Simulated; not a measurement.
{"formula": "C20H22N4O6S2", "space_group": "P-1", "property": "electric field gradients and quadrupole couplings", "method": {"name": "r²SCAN+rVV10", "program": "dft", "known_error": "In our tests on 74 crystals, 83 quadrupole couplings of various elements lay typically 10% from the measured ones, and within 25% four times in five, though small ones can be far off."}, "notes": ["The gradients are for atoms at rest. Vzz is the tensor's principal value of largest size. A coupling is the size of eQVzz/h, for the isotope's tabulated quadrupole moment Q (Stone, IAEA, INDC(NDS)-0833, 2021). A site's number counts its element's sites in the structure's order.", "Our tests had no ²H, and no ¹⁴N in a molecule. Where water or a CH₃, NH₃ or NH₄ group turns, a measured coupling is an average, and can be far smaller."], "caution": "The crystal's structure or ground state is in some doubt; see the notes after the results.", "values": {"sites": {"C1": {"Vzz_1e21_V_per_m2": 3.48, "asymmetry": 0.16}, "C2": {"Vzz_1e21_V_per_m2": 3.49, "asymmetry": 0.11}, "C3": {"Vzz_1e21_V_per_m2": 2.31, "asymmetry": 0.58}, "C4": {"Vzz_1e21_V_per_m2": 3.24, "asymmetry": 0.04}, "C5": {"Vzz_1e21_V_per_m2": 2.15, "asymmetry": 0.73}, "C6": {"Vzz_1e21_V_per_m2": 2.3, "asymmetry": 0.09}, "C7": {"Vzz_1e21_V_per_m2": 3.59, "asymmetry": 0.79}, "C8": {"Vzz_1e21_V_per_m2": 3.7, "asymmetry": 0.12}, "C9": {"Vzz_1e21_V_per_m2": 2.78, "asymmetry": 0.64}, "C10": {"Vzz_1e21_V_per_m2": 2.32, "asymmetry": 0.09}, "H1": {"Vzz_1e21_V_per_m2": 2.73, "asymmetry": 0.04, "isotope": "2H", "quadrupole_coupling_size_MHz": 0.189, "highest_NQR_line_MHz": 0.143}, "H2": {"Vzz_1e21_V_per_m2": 2.88, "asymmetry": 0.04, "isotope": "2H", "quadrupole_coupling_size_MHz": 0.199, "highest_NQR_line_MHz": 0.152}, "H3": {"Vzz_1e21_V_per_m2": 2.86, "asymmetry": 0.03, "isotope": "2H", "quadrupole_coupling_size_MHz": 0.198, "highest_NQR_line_MHz": 0.149}, "H4": {"Vzz_1e21_V_per_m2": 2.69, "asymmetry": 0.04, "isotope": "2H", "quadrupole_coupling_size_MHz": 0.186, "highest_NQR_line_MHz": 0.141}, "H5": {"Vzz_1e21_V_per_m2": 2.76, "asymmetry": 0.06, "isotope": "2H", "quadrupole_coupling_size_MHz": 0.191, "highest_NQR_line_MHz": 0.146}, "H6": {"Vzz_1e21_V_per_m2": 2.7, "asymmetry": 0.03, "isotope": "2H", "quadrupole_coupling_size_MHz": 0.186, "highest_NQR_line_MHz": 0.141}, "H7": {"Vzz_1e21_V_per_m2": 2.82, "asymmetry": 0.04, "isotope": "2H", "quadrupole_coupling_size_MHz": 0.195, "highest_NQR_line_MHz": 0.148}, "H8": {"Vzz_1e21_V_per_m2": 2.84, "asymmetry": 0.04, "isotope": "2H", "quadrupole_coupling_size_MHz": 0.196, "highest_NQR_line_MHz": 0.149}, "H9": {"Vzz_1e21_V_per_m2": 2.7, "asymmetry": 0.03, "isotope": "2H", "quadrupole_coupling_size_MHz": 0.186, "highest_NQR_line_MHz": 0.141}, "H10": {"Vzz_1e21_V_per_m2": 2.72, "asymmetry": 0.02, "isotope": "2H", "quadrupole_coupling_size_MHz": 0.188, "highest_NQR_line_MHz": 0.142}, "H11": {"Vzz_1e21_V_per_m2": 2.08, "asymmetry": 0.12, "isotope": "2H", "quadrupole_coupling_size_MHz": 0.144, "highest_NQR_line_MHz": 0.112}, "O1": {"Vzz_1e21_V_per_m2": -14.6, "asymmetry": 0.1, "isotope": "17O", "quadrupole_coupling_size_MHz": 9.04, "highest_NQR_line_MHz": 2.71}, "O2": {"Vzz_1e21_V_per_m2": 12.4, "asymmetry": 0.16, "isotope": "17O", "quadrupole_coupling_size_MHz": 7.65, "highest_NQR_line_MHz": 2.28}, "O3": {"Vzz_1e21_V_per_m2": 16.7, "asymmetry": 0.15, "isotope": "17O", "quadrupole_coupling_size_MHz": 10.3, "highest_NQR_line_MHz": 3.08}, "N1": {"Vzz_1e21_V_per_m2": -11.6, "asymmetry": 0.2, "Vzz_axis": "at 68° to its shortest bond (to N)", "isotope": "14N", "quadrupole_coupling_size_MHz": 5.73, "highest_NQR_line_MHz": 4.58}, "N2": {"Vzz_1e21_V_per_m2": -11.6, "asymmetry": 0.19, "Vzz_axis": "at 68° to its shortest bond (to N)", "isotope": "14N", "quadrupole_coupling_size_MHz": 5.74, "highest_NQR_line_MHz": 4.57}, "S": {"Vzz_1e21_V_per_m2": -20.4, "asymmetry": 0.4, "isotope": "33S", "quadrupole_coupling_size_MHz": 34.2, "highest_NQR_line_MHz": 17.6}}}, "structure": {"cell": {"a": 6.239, "b": 7.94, "c": 11.321, "alpha": 72.42, "beta": 82.5, "gamma": 84.44}, "sites": [["C", "2i", 0.0502, 0.2122, 0.1288], ["C", "2i", 0.057, 0.3167, 0.9045], ["C", "2i", 0.1286, 0.7721, 0.0873], ["C", "2i", 0.1337, 0.8767, 0.8635], ["C", "2i", 0.1469, 0.31, 0.0126], ["C", "2i", 0.1833, 0.2272, 0.4613], ["C", "2i", 0.2227, 0.7633, 0.2036], ["C", "2i", 0.224, 0.8689, 0.9711], ["C", "2i", 0.336, 0.4094, 0.0059], ["C", "2i", 0.3981, 0.6938, 0.6003], ["H", "2i", 0.0474, 0.2001, 0.5339], ["H", "2i", 0.122, 0.207, 0.2119], ["H", "2i", 0.1295, 0.3917, 0.814], ["H", "2i", 0.1432, 0.3435, 0.3849], ["H", "2i", 0.2084, 0.9534, 0.7739], ["H", "2i", 0.2383, 0.1125, 0.4286], ["H", "2i", 0.2512, 0.6635, 0.5705], ["H", "2i", 0.3672, 0.9391, 0.9646], ["H", "2i", 0.3784, 0.8176, 0.6248], ["H", "2i", 0.4493, 0.5842, 0.6778], ["H", "2i", 0.4447, 0.8609, 0.2639], ["O", "2i", 0.1498, 0.676, 0.3074], ["O", "2i", 0.3921, 0.86, 0.1824], ["O", "2i", 0.467, 0.1093, 0.6249], ["N", "2i", 0.4059, 0.41, 0.1134], ["N", "2i", 0.428, 0.4983, 0.893], ["S", "2i", 0.3996, 0.2817, 0.5294]], "relaxed_in": "r²SCAN+rVV10", "starting_structure": "a measured one from the Crystallography Open Database"}, "ground_state": {"method": "r²SCAN+rVV10", "program": "dft", "energy_above_hull_meV_per_atom": 259, "magnetic_order": "none"}, "notes_on_the_results": {"notes": ["By Löwdin's projections, N1's p orbital along the axis of Vzz holds 1.59 electrons, and the two across it 1.05 each on average; N2's p orbital along the axis of Vzz holds 1.58 electrons, and the two across it 1.06 each on average. These counts move charge from anions to cations, so they compare only between sites with like neighbours, and to about 0.03 electron. In our tests such counts followed large changes of a gradient, but not always those of about 10%.", "The remaining notes are on the crystal's structure and ground state.", "In our tests on crystals of molecules, so narrow a gap in r²SCAN+rVV10 was typically 25 to 40% narrower than HSE06's, which may itself be too narrow."]}, "run_times": {"this_property": ["r²SCAN+rVV10 single point with electric field gradients (54 atoms, 84 k-points): 24 s on 16 vCPUs (AMD EPYC).", "r²SCAN+rVV10 single point (54 atoms, 84 k-points): 31 s on 16 vCPUs (AMD EPYC).", "Together these used 15 vCPU-minutes."]}}